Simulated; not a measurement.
{"formula": "C8H12BrN3O3S", "space_group": "P2_1", "property": "spin–orbit splittings at the band edges", "method": {"name": "r²SCAN with spin–orbit coupling", "program": "dft", "known_error": "In our tests on 11 semiconductors with no atom heavier than tellurium, r²SCAN's split-off energies were typically 5% under the measured ones (in Carrier and Wei, arXiv:cond-mat/0403409), while its gaps are usually too narrow, and its spin splittings have had only one test against measurement (Sakano et al., arXiv:1205.3005)."}, "notes": ["The bands, and so the gap, were made self-consistent with spin–orbit coupling, with no atom moved.", "Coordinates of k are in the reciprocal axes of the conventional cell.", "The remaining notes are on the crystal's structure and ground state.", "In a crystal of molecules, the gap in r²SCAN+rVV10 was typically 35 to 45% narrower than by G₀W₀ in our tests."], "structure": {"cell": {"a": 5.515, "b": 12.191, "c": 8.327, "beta": 104.14}, "sites": [["C", "2a", 0.0034, 0, 0.1725], ["C", "2a", 0.0261, 0.228, 0.1352], ["C", "2a", 0.1009, 0.4895, 0.4781], ["C", "2a", 0.1217, 0.6815, 0.7753], ["C", "2a", 0.1695, 0.158, 0.0596], ["C", "2a", 0.2764, 0.5203, 0.6437], ["C", "2a", 0.3949, 0.6356, 0.4473], ["C", "2a", 0.4793, 0.7532, 0.4405], ["H", "2a", 0.0334, 0.3158, 0.1203], ["H", "2a", 0.0784, 0.9581, 0.5099], ["H", "2a", 0.1907, 0.4294, 0.4142], ["H", "2a", 0.2425, 0.7301, 0.7189], ["H", "2a", 0.2386, -0.0037, 0.0147], ["H", "2a", 0.2751, 0.8183, 0.2365], ["H", "2a", 0.3504, 0.2747, 0.9618], ["H", "2a", 0.3699, 0.4484, 0.7091], ["H", "2a", 0.3199, 0.2565, 0.5025], ["H", "2a", 0.3836, 0.8077, 0.51], ["H", "2a", 0.414, 0.1393, 0.9147], ["H", "2a", 0.4906, 0.5832, 0.3753], ["O", "2a", 0.0029, 0.9005, 0.1957], ["O", "2a", 0.4531, 0.5958, 0.6159], ["O", "2a", 0.4414, 0.7857, 0.2729], ["N", "2a", 0.1325, 0.5712, 0.7548], ["N", "2a", 0.1408, 0.048, 0.0755], ["N", "2a", 0.3265, 0.1929, 0.9753], ["S", "2a", 0.0615, 0.6168, 0.3646], ["Br", "2a", 0.4824, 0.9388, 0.8545]], "relaxed_in": "r²SCAN+rVV10", "starting_structure": "a measured one from the Crystallography Open Database"}, "values": {"r²SCAN_gap_without_the_coupling_eV": 3.0, "r²SCAN_gap_with_the_coupling_eV": 2.99, "valence_top_at": "zone-boundary point k = (0.5, 0, −0.5)", "conduction_bottom_at": "near k = (0.5, 0.17, 0)", "valence_spin_splitting_meV": 0, "valence_spin_splitting_coefficient_α_eV_Å": "under 0.05", "conduction_spin_splitting_meV": 0, "conduction_spin_splitting_coefficient_α_eV_Å": "under 0.05"}, "ground_state": {"method": "r²SCAN+rVV10", "program": "dft", "energy_above_hull_meV_per_atom": 202, "magnetic_order": "none"}, "notes_on_the_results": {"notes": ["Without the coupling, neither edge is a threefold level that lies clear of the other bands, so no split-off energy is given.", "Spins at the valence edge: the band's two branches lie within 1 meV of each other. Near the zone-boundary point k = (0.5, 0, −0.5) they have no splitting that is linear in k, or one with a coefficient under 0.05 eV Å. The fit gives about 0.027, which is too small to be resolved here.", "Spins at the conduction edge: the band's two branches lie within 1 meV of each other. Near the zone-boundary point k = (0.5, 0, 0) they have no splitting that is linear in k, or one with a coefficient under 0.05 eV Å."]}, "run_times": {"this_property": ["r²SCAN single point, 2 runs (56 atoms): 7 s (24 k-points) and 29 s (90 k-points) on 16 vCPUs.", "r²SCAN single point with band energies, 3 runs (56 atoms, 24 k-points): from 17 s (bands at 10 k-points) to 36 s (bands at 37 k-points) on 16 vCPUs, summing to 81 s.", "r²SCAN+SOC single point with band energies (56 atoms, 24 k-points, with a search for the band edges over many further k-points): 1.7 min on 16 vCPUs (AMD EPYC).", "Together these used 59 vCPU-minutes."]}}